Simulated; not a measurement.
{"formula": "C5H6O2S3Se", "space_group": "P2_1/c", "property": "spin–orbit splittings at the band edges", "method": {"name": "r²SCAN with spin–orbit coupling", "program": "dft", "known_error": "In our tests on 11 semiconductors with no atom heavier than tellurium, r²SCAN's split-off energies were typically 5% under the measured ones (in Carrier and Wei, arXiv:cond-mat/0403409), while its gaps are usually too narrow, and its spin splittings have had only one test against measurement (Sakano et al., arXiv:1205.3005)."}, "notes": ["The bands, and so the gap, were made self-consistent with spin–orbit coupling, with no atom moved.", "The crystal has an inversion, which with time reversal keeps every level twofold, so no band's spins are split.", "Coordinates of k are in the reciprocal axes of the conventional cell."], "caution": "The crystal's structure or ground state is in some doubt; see the notes after the results.", "values": {"r²SCAN_gap_without_the_coupling_eV": 1.89, "r²SCAN_gap_with_the_coupling_eV": 1.88, "valence_top_at": "zone-boundary point k = (0, 0.5, 0.5)", "conduction_bottom_at": "zone-boundary point k = (0.5, 0, 0)", "valence_spin_splitting_meV": 0, "valence_spin_splitting_coefficient_α_eV_Å": 0, "conduction_spin_splitting_meV": 0, "conduction_spin_splitting_coefficient_α_eV_Å": 0}, "structure": {"cell": {"a": 11.843, "b": 6.595, "c": 10.544, "beta": 98.85}, "sites": [["C", "4e", 0.0946, 0.198, 0.0858], ["C", "4e", 0.1946, 0.0585, 0.1305], ["C", "4e", 0.284, 0.1082, 0.6985], ["C", "4e", 0.3041, 0.1859, 0.1391], ["C", "4e", 0.3372, 0.5811, 0.8289], ["H", "4e", 0.0131, 0.1486, 0.111], ["H", "4e", 0.0866, 0.2236, 0.9826], ["H", "4e", 0.1962, 0.5697, 0.5652], ["H", "4e", 0.3272, 0.2045, 0.0433], ["H", "4e", 0.3067, 0.1056, 0.8027], ["H", "4e", 0.3269, -0.0155, 0.6564], ["O", "4e", 0.0862, 0.0568, 0.784], ["O", "4e", 0.1067, 0.6028, 0.0749], ["Se", "4e", 0.4027, 0.7349, 0.9625], ["S", "4e", 0.1314, 0.0636, 0.6639], ["S", "4e", 0.1921, 0.5508, 0.7904], ["S", "4e", 0.4197, 0.044, 0.233]], "relaxed_in": "r²SCAN+rVV10", "starting_structure": "a measured one from the Crystallography Open Database"}, "ground_state": {"method": "r²SCAN+rVV10", "program": "dft", "energy_above_hull_meV_per_atom": 236, "magnetic_order": "none"}, "notes_on_the_results": {"notes": ["Without the coupling, neither edge is a threefold level that lies clear of the other bands, so no split-off energy is given.", "The remaining notes are on the crystal's structure and ground state.", "In our tests on crystals of molecules, so narrow a gap in r²SCAN+rVV10 was typically 25 to 40% narrower than HSE06's, which may itself be too narrow."]}, "run_times": {"this_property": ["r²SCAN single point, 2 runs (68 atoms): 10 s (12 k-points) and 22 s (54 k-points) on 16 vCPUs (Intel Xeon).", "r²SCAN single point with band energies, 2 runs (68 atoms, 12 k-points): 22 s (bands at 32 k-points) and 35 s (bands at 60 k-points) on 16 vCPUs (Intel Xeon).", "r²SCAN+SOC single point with band energies (68 atoms, 12 k-points, with a search for the band edges over many further k-points): 43 s on 16 vCPUs (Intel Xeon).", "Together these used 35 vCPU-minutes."]}}